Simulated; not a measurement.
{"formula": "Cs8Bi2S", "space_group": "Immm", "property": "Bader charges", "method": {"name": "r²SCAN+rVV10, with Bader's analysis of the density", "program": "our DFT code", "known_error": "In our tests on over 100 crystals, our DFT code's and VASP's mean charges of an element differed by 0.01 e in the median, and by about 0.3 e at most, in perchlorates, where our DFT code's match a calculation with all the electrons."}, "notes": ["A Bader charge is not an oxidation state: in a salt it's usually smaller, and in an alloy it also counts how the atoms share the space.", "Our own script averages the atoms' charges, and gives any maximum of the density on a bond between two like atoms of a non-metal or metalloid to those atoms.", "The values leave out spin–orbit coupling.", "The remaining notes are on the crystal's structure and ground state.", "The ground state's two gaps alone don't show whether spin–orbit coupling has inverted the bands.", "Without spin–orbit coupling, the gap in r²SCAN+rVV10 of a compound of Pb, Bi or Po can be far wider than the real one, as it is in PbTe and Bi₂Te₃.", "With spin–orbit coupling a gap in r²SCAN+rVV10 is usually too narrow, unless the bands are inverted, so it needn't be nearer the real one than the gap without."], "values": {"mean_charges_e": {"Cs": 0.65, "Bi": -1.83, "S": -1.51}, "mean_basin_volumes_Å3": {"Cs": 41.8, "Bi": 70.1, "S": 46.4}}, "structure": {"cell": {"a": 6.398, "b": 8.566, "c": 19.373}, "sites": [["Cs", "4g", 0, 0.2429, 0], ["Cs", "4i", 0, 0, 0.1989], ["Cs", "8l", 0, 0.2525, 0.362], ["Bi", "4j", 0.5, 0, 0.3244], ["S", "2b", 0, 0.5, 0.5]], "relaxed_in": "r²SCAN+rVV10", "starting_structure": "a calculated one from the Alexandria database"}, "ground_state": {"method": "r²SCAN+rVV10", "program": "our DFT code", "energy_above_hull_meV_per_atom": 22, "magnetic_order": "none"}, "notes_on_the_results": {"notes": ["The remaining notes are on the crystal's structure and ground state.", "The crystal's relaxation began in space group C2/m with 11 atoms in the primitive cell, and ended within 0.03 Å of the higher symmetry of space group Immm."]}, "run_times": {"this_property": ["Our DFT code, r²SCAN+rVV10 single point with Bader charges (11 atoms, 80 k-points): 21 s on 16 vCPUs (Intel Xeon)."]}}